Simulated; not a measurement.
{"formula": "Ag6InAl2", "space_group": "C2/c", "property": "Bader charges", "method": {"name": "r²SCAN, with Bader's analysis of the density", "program": "our DFT code", "known_error": "In our tests on over 100 crystals, our DFT code's and VASP's mean charges of an element differed by 0.01 e in the median, and by about 0.3 e at most, in perchlorates, where our DFT code's match a calculation with all the electrons."}, "notes": ["Sites are numbered by element in the order of the structure's list, and are given only where an element's atoms differ by 0.05 e or more.", "A Bader charge is not an oxidation state: in a salt it's usually smaller, and in an alloy it also counts how the atoms share the space.", "Our own script averages the atoms' charges, and gives any maximum of the density on a bond between two like atoms of a non-metal or metalloid to those atoms.", "Electrons between the atoms, as in an electride, count as an atom's unless the density has a maximum there."], "structure": {"cell": {"a": 13.251, "b": 9.757, "c": 4.901, "beta": 97.7}, "sites": [["Ag", "8f", 0.0561, 0.1199, 0.0249], ["Ag", "8f", 0.1204, 0.3633, 0.309], ["Ag", "8f", 0.2295, 0.3769, 0.8516], ["In", "4e", 0, 0.6205, 0.25], ["Al", "8f", 0.165, 0.1227, 0.5907]], "relaxed_in": "r²SCAN", "starting_structure": "a calculated one from the Alexandria database"}, "values": {"mean_charges_e": {"Ag": -0.43, "In": 0.38, "Al": 1.1}, "charges_of_unlike_sites_e": {"Ag1": -0.46, "Ag2": -0.37, "Ag3": -0.46}, "mean_basin_volumes_Å3": {"Ag": 19.2, "In": 18.9, "Al": 11.4}}, "ground_state": {"method": "r²SCAN", "program": "our DFT code", "energy_above_hull_meV_per_atom": 73, "magnetic_order": "none"}, "run_times": {"this_property": ["Our DFT code, r²SCAN single point with Bader charges (18 atoms, 288 k-points): 37 s on 16 vCPUs (Intel Xeon)."]}}